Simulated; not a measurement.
{"formula": "Al2Ge2O7", "space_group": "C2/c", "property": "band gap", "method": {"name": "HSE06, without phonons or spin–orbit coupling, but for the values that name the coupling", "program": "dft"}, "structure": {"cell": {"a": 7.159, "b": 7.741, "c": 9.715, "beta": 110.49}, "sites": [["Al", "8f", 0.1707, 0.0769, 0.4788], ["Ge", "8f", 0.2407, 0.2517, 0.7946], ["O", "4e", 0, 0.6659, 0.25], ["O", "8f", 0.1008, 0.0831, 0.1026], ["O", "8f", 0.2111, 0.2723, 0.3714], ["O", "8f", 0.2133, 0.4313, 0.1014]], "relaxed_in": "r²SCAN", "starting_structure": "a measured one from the Crystallography Open Database"}, "values": {"band_gap_eV": 5.63, "gap_type": "direct", "valence_top_at": "Γ", "conduction_bottom_at": "Γ", "least_direct_gap_eV": 5.63, "band_gap_with_spin_orbit_eV": 5.63}, "ground_state": {"method": "r²SCAN", "program": "dft", "energy_above_hull_meV_per_atom": 28, "band_gap_eV": 4.44, "magnetic_order": "none"}, "notes_on_the_results": {"notes": ["Spin–orbit coupling doesn't change the gap in r²SCAN on this structure, and so is taken not to change HSE06's."], "on_the_method": {"known_error": "In our tests on crystals other than halides to which it gave 4 to 6 eV, HSE06 missed 14 measured band gaps by 0.4 eV on average, nearly always too narrow, and 28 edges of absorption by as much, either way."}}, "run_times": {"this_property": ["HSE06 single point with band energies (22 atoms, 30 k-points, bands at 1 k-point): 59 s on 16 vCPUs (AMD EPYC).", "r²SCAN+SOC single point with band energies (22 atoms, 45 k-points, with a search for the band edges): 4.1 min on 16 vCPUs (AMD EPYC).", "Together these used 81 vCPU-minutes.", "Of these, the runs added for a study of the band edges with spin–orbit coupling used 66 vCPU-minutes."]}}